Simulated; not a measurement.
{"formula": "Sc2ZrSe4", "space_group": "C2/m", "property": "orbital make-up of the electronic states", "method": {"name": "r²SCAN, with Löwdin's projections of the states", "program": "our DFT code", "known_error": "In our tests on 61 crystals, our DFT code and VASP agreed within 0.05 eV on a centre and 1 point on a share nine times in ten, but another choice of orbitals often changes a share by 10 to 60% of itself, and typically moves a centre by 0.1 eV, or by 0.3 for an early metal's d and 0.7 for a metal's p."}, "notes": ["Our DFT code projects the states on free atoms' orbitals, made orthogonal by Löwdin's method, and our own script averages over energy, so counts and shares are approximate.", "A shell's centre is the mean energy of the middle 80% of its filled states, over all its element's atoms, and its marks are the means around their 10% and 90% points. Its count includes its share of the bonds, so a formally empty shell has one too.", "Energies are from the Fermi level, and states are counted down to −17 eV. A shell may have gaps between its marks, so its centre is a mean and needn't be a level. Weight in a distant band can pull a mark far out, and the centre too.", "Densities of states are of both spins, and are converged to about 5%, except beside narrow peaks and in dips. Those at the Fermi level are averaged over about 0.1 eV, so beside a steep edge they take in its tail.", "The rest of the states lies in shells that aren't named, such as most elements' outer s, or in no orbital, as between the atoms. Most metals' empty p shells aren't projected on, so their neighbours' counts and shares take in part of that weight.", "The d shell of Sc is wide enough to take in part of the neighbours' states, so its weight in the filled states and at the Fermi level can be too high.", "These states are calculated without spin–orbit coupling, which would split Se 4p."], "values": {"filled_shells": {"Sc 3d": {"electrons_per_atom": 1.7, "centre_eV": null, "lower_mark_eV": null, "upper_mark_eV": -0.5}, "Zr 4d": {"electrons_per_atom": 2.9, "centre_eV": null, "lower_mark_eV": null, "upper_mark_eV": -0.4}, "Se 4p": {"electrons_per_atom": 4.7, "centre_eV": -4.14, "lower_mark_eV": -5.7, "upper_mark_eV": -2.8}}, "states_at_the_fermi_level_per_eV_per_atom": 0.17, "mean_states_per_eV_per_atom_in_ranges_from_the_fermi_level": {"−1.5 to 0 eV": 0.19, "−0.3 to 0 eV": 0.17, "0 to 0.3 eV": 0.34, "0 to 1.5 eV": 0.89}, "shares_at_the_fermi_level_percent": {"Sc 3d": 48, "Zr 4d": 36, "Se 4p": 10, "the rest": 6}, "states_at_the_fermi_level_per_eV_per_atom_of_its_element": {"Sc 3d": 0.28, "Zr 4d": 0.42, "Se 4p": 0.028}}, "structure": {"cell": {"a": 14.167, "b": 3.863, "c": 6.786, "beta": 118.3}, "sites": [["Sc", "4i", 0.254, 0, 0.2364], ["Zr", "2a", 0, 0, 0], ["Se", "4i", 0.122, 0, 0.7913], ["Se", "4i", 0.371, 0, 0.7061]], "relaxed_in": "r²SCAN", "starting_structure": "a calculated one from the Alexandria database"}, "ground_state": {"method": "r²SCAN", "program": "our DFT code", "energy_above_hull_meV_per_atom": 60, "magnetic_order": "none"}, "notes_on_the_results": {"notes": ["Part of Sc 3d lies far down, among the s bands, which pull its lower mark down to −9.1 eV, and can pull its centre too, which comes out at −3.47 eV, so neither is given as a value.", "Part of Zr 4d lies far down, among the s bands, which pull its lower mark down to −8.9 eV, and can pull its centre too, which comes out at −3.42 eV, so neither is given as a value.", "Within 1.5 eV of the Fermi level the density of states, per eV and atom and averaged over about 0.1 eV, is highest (1.12) at +1.25 eV. Unaveraged, it is under 0.002, as in a gap or a very light band, from about −1.87 to −1.17 eV."]}, "run_times": {"this_property": ["Our DFT code, r²SCAN single point with density of states (7 atoms, 600 k-points, 3,564-point k-mesh for the density of states): 51 s on 16 vCPUs (AMD EPYC)."]}}